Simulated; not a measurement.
{"formula": "V2AsN", "space_group": "P6_3/mmc", "property": "magnetic ground state among collinear orders", "method": {"name": "r²SCAN", "program": "dft", "known_error": "On metals of V to Ni other than oxides and halides in our tests, it told rightly whether a magnet has a net moment or is an antiferromagnet in 82 of 96, made strong magnets' net moments 14% too large on average, and gave moments to 13 of 22 that have no magnetic order. Its competing phases and elements may have used any of our builds. Put on one zero, their energies agreed within 0.13 meV per atom in nine of ten, but about one magnetic run in fifty ended in another state."}, "notes": ["The moments are spins alone, and a site's is that within a sphere whose radius is about 0.4 of its atom's shortest bond.", "Plain r²SCAN's moments in the antiferromagnetic metals that we tested were about right where the measured ones are large, but 1 to 2 μB too high where those are about 2 μB or less. Plain r²SCAN also gives moments, small or large, to many metals that have no magnetic order."], "caution": "Some of these results are doubtful; see the notes after them.", "values": {"magnetic_order": "antiferromagnetic", "kind_of_order_is_decided_in_this_method": true, "net_moment_μB_per_formula_unit": 0.0, "site_moments_μB": {"V": [1.03, -1.03], "As": [0.13, -0.13]}, "list_of_orders": [{"order": "the ground state's order (spins opposed in all of the V–V pairs at 2.65 Å and all at 4.07 Å)", "energy_meV_per_magnetic_atom": -35}, {"order": "spins opposed in 2/3 of the V–V pairs at 2.65 Å and none at 4.07 Å (0.7 μB on V)", "energy_meV_per_magnetic_atom": -8.0}, {"order": "spins opposed in 1/3 of the V–V pairs at 2.65 Å and all at 4.07 Å (0.5 μB on V)", "energy_meV_per_magnetic_atom": -3.1}, {"order": "parallel spins (0.4 μB on V)", "energy_meV_per_magnetic_atom": 0}]}, "structure": {"cell": {"a": 3.108, "c": 11.43}, "sites": [["V", "4f", "1/3", "2/3", 0.5877], ["As", "2c", "1/3", "2/3", 0.25], ["N", "2a", 0, 0, 0]], "relaxed_in": "r²SCAN", "starting_structure": "a calculated one from the Open Quantum Materials Database"}, "ground_state": {"method": "r²SCAN", "program": "dft", "energy_above_hull_meV_per_atom": 145}, "notes_on_the_results": {"notes": ["By their coarse meshes of k-points, the list's energies can be several meV off.", "Spins are opposed in all of the V–V pairs at 2.69 Å and in none at 3.11 Å. The spins form (001) layers 2.0 to 3.7 Å apart, two up and two down. The pairs that N bridges at over 140° are V–N–V at 4.11 Å (180°), all opposed.", "This is the lowest state found from 11 collinear starts. The list's distances and energies, per V, are from rougher runs with fewer k-points, on the structure relaxed from parallel spins. With the two compared states relaxed and with the full k-points, this state lies 43 meV per V below parallel spins. The list leaves out the state without moments, which lies at +5.9."]}}